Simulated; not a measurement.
{"formula": "K2SnGeCl6", "space_group": "R3", "property": "effective masses", "method": {"name": "r²SCAN+rVV10 without spin–orbit coupling or phonons, as the bare bands' conductivity masses, averaged over each edge's carriers at 300 K", "program": "The DFT code and BoltzTraP2 26.3.1", "known_error": "In our tests against HSE06 with spin–orbit coupling, r²SCAN's mean masses were 8% off for the electrons of 12 semiconductors and 13% off for the holes of nine, which were mostly too light."}, "notes": ["A carrier's mass is the harmonic mean over directions.", "The distance to the next band is the least at one k-point, among the states within 0.1 eV of the edge.", "Spin–orbit coupling on its heavy atoms can change the masses markedly.", "The remaining notes are on the crystal's structure and ground state.", "The gap of a halide in r²SCAN+rVV10 is typically 25 to 35% too narrow, by our tests.", "With spin–orbit coupling a gap in r²SCAN+rVV10 is usually too narrow, so it needn't be nearer the real one than the gap without."], "structure": {"cell": {"a": 7.369, "c": 19.952}, "sites": [["K", "3a", 0, 0, 0], ["K", "3a", 0, 0, 0.5005], ["Sn", "3a", 0, 0, 0.7054], ["Ge", "3a", 0, 0, 0.2082], ["Cl", "9b", 0.0171, 0.6182, 0.4407], ["Cl", "9b", 0.0376, 0.4108, 0.9375]], "relaxed_in": "r²SCAN+rVV10", "starting_structure": "a calculated one from the Alexandria database"}, "values": {"electron_mass_mₑ": 0.79, "electron_masses_by_direction_mₑ": {"in the ab plane": 0.86, "along c": 0.67}, "electron_density_of_states_mass_mₑ": 2.3, "effective_density_of_conduction_states_at_300_K_per_cm3": 8.9e+19, "conduction_bottom_at": "Γ", "distance_to_the_next_conduction_band_eV": 0.0, "hole_mass_mₑ": 0.41, "hole_density_of_states_mass_mₑ": 0.4, "effective_density_of_valence_states_at_300_K_per_cm3": 6.2e+18, "valence_top_at": "Γ", "distance_to_the_next_valence_band_eV": 2.04}, "ground_state": {"method": "r²SCAN+rVV10", "program": "dft", "energy_above_hull_meV_per_atom": 56, "magnetic_order": "none"}, "notes_on_the_results": {"notes": ["Two bands meet at the conduction bottom, to within 5 meV."]}, "run_times": {"this_property": ["r²SCAN+rVV10 single point with band energies (10 atoms, 3×3×3 k-mesh, bands at 40 k-points): 29 s on 4 vCPUs (Intel Xeon).", "r²SCAN+rVV10 single point with band energies, 5 runs (10 atoms, 3×3×3 k-mesh): from 7 s (bands at 243 k-points) to 47 s (bands at 320 k-points) on 16 vCPUs, summing to 2.1 min.", "BoltzTraP2, band interpolation and Boltzmann transport (10 atoms, 4 bands, 803 irreducible k-points): 28 s on 4 vCPUs (Intel Xeon).", "Together these used 37 vCPU-minutes."]}}